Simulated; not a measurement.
{"step": "Ta((CH3)3CN)(N(CH3)2)2* → Ta(N(CH3)2)2* + (CH3)3CN*", "face": "TaSi₂(10-12)", "about": "Part of a network of reactions for the thermal atomic layer deposition of TaSi2 on itself. The slab was cut from the crystal at rev-vdW-DF2's lattice (a = 4.800, c = 6.586 Å), and is 7.6 Å thick, with its lowest 52% of atoms held and Si outermost. In rev-vdW-DF2 it had the lowest surface energy of 24 endings of 6 low-index faces that aren't polar, each in its smallest cell, at chemical potentials midway between those of the film's equilibria with its two neighbouring solids. In rev-vdW-DF2's tests of this slab with Cl, CO and an adatom, a finer k-mesh than the energies' moved an energy of adsorption by up to 0.009 eV (0.6%), a wider cell (where the site was the same) by 0.01 eV (0.7%), and more held layers by 0.06 eV (3.8%), where the percentages are of those energies' mean size.", "method": "Plane-wave PAW DFT in our DFT code. rev-vdW-DF2 made the structures and vibrations, from starts that learned potentials proposed, and r²SCAN+rVV10, optB88-vdW and RPBE are single points on those structures. optB88-vdW is close kin to rev-vdW-DF2, so their agreement shows little, and RPBE has no dispersion, so it binds large fragments too weakly. A star marks what is adsorbed. Each fragment is alone in its cell on a clean face, where a film that grows is crowded and rough. Energies are electronic, with no zero-point energy unless they say so. The slab is Ta36Si80, with its lowest 60 atoms held, in a cell of 2.04 nm² by 25 Å, with a dipole correction. Its k-mesh is 2×2 shifted for structures and 2×2 shifted for energies, which are extrapolated from a Gaussian smearing of 0.2 eV. Each energy had a search for lower electronic states. rev-vdW-DF2's also tested for a magnet, and the other methods have spin only where it found one. Wavenumbers are with the slab held still, so by the reduced mass the stretch of a bond to one of its atoms is too low, by up to about half where that atom is much the lighter. Reactants and products are each at their lowest found, and apart, from runs that aren't among those timed here. Atoms count as bonded within 1.22 times the sum of their covalent radii plus 0.1 Å, and hollows of different stacking aren't told apart.", "search": "The learned potential PET-MAD began 18 scans and 40 guesses with the bonds half made, and refined the lowest, which it also tried at 24 other places. Another learned potential climbed from 32 copies of the lowest tops. DFT tried 4 of the lowest paths, and a lower one may exist. Moves between sites and conformers are taken to be faster than the step. One calculator jumped between all these structures, which is the likely cause of any warning on its trajectory's energy.", "known_errors": ["Against 15 barriers of small molecules on Ru, Rh, Ir and NiAl, derived from measurements (three are those of functionals that match molecular beams, one of them RPBE), the mean absolute error was 0.41 eV (46% of the mean size) in rev-vdW-DF2, 0.50 (55%) in r²SCAN+rVV10, 0.35 (39%) in optB88-vdW and 0.16 (18%) in RPBE. On average rev-vdW-DF2 put the 7 from the gas 0.56 eV (77%) too low, the 5 splittings on the surface 0.29 eV (31%) too low and the 3 recombinations 0.28 eV (22%) too high. In rev-vdW-DF2, 29 differences between them of over 0.2 eV (0.87 on average) were 58% off, and 86% had the right sign. So rev-vdW-DF2 missed our pass mark (0.2 eV and 25%, with differences under 50% off and 85% right in sign). RPBE met it. Trends between faces are barely tested. No measured case had a halogen, a precursor or a large ligand, or was on Mo or a silicide.", "In all 26 whole reactions that were checked against tabulated enthalpies (of metal halides, carbonyls and RuO₄), all four methods put the way from the gaseous precursor to the film too far uphill, by a mean 1.6 to 1.9 eV a molecule (47% to 57% of the mean size). Their spread doesn't show this error, and how it's shared among the steps is unknown.", "A random 162 steps were searched again on PET-MAD alone, about three times as hard and from another seed. In rev-vdW-DF2 its top was over 0.1 eV lower (about 14% of a typical barrier) in 24, and that much higher in 11. Only 10 of the lower ones were converged saddles that lead to the products, and those were at most 0.5 eV lower.", "As a test of the program alone, VASP made r²SCAN+rVV10 single points on the same structures for 1099 steps of smaller fragments without spin. Its barriers differed from our DFT code's by a mean 0.004 eV (0.6% of their mean size), and by at most 0.03."], "outcome": "The top is a saddle that was converged on DFT's forces, with a negative curvature along its mode. DFT relaxations from its two sides gave the structures before and after it. Those could stop at 0.05 eV/Å, so either may be a shelf and no true minimum.", "top_above_the_reactants_eV": {"rev-vdW-DF2": 1.39, "r²SCAN+rVV10": 1.58, "optB88-vdW": 1.38, "RPBE": 1.23, "range": "0.35 eV, 25% of their mean size (0.20 eV without RPBE)"}, "reaction_energy_eV": {"rev-vdW-DF2": -0.18, "r²SCAN+rVV10": -0.15, "optB88-vdW": -0.15, "RPBE": -0.4, "range": "0.25 eV, 114% of their mean size (0.03 eV without RPBE)", "signs": "agree"}, "rates": {"about": "By transition-state theory, at kT/h over the highest in free energy of the top and the two sides, with no tunnelling, diffusion or count of equivalent paths. Where two fragments meet, a constant is per site, and is to be multiplied by both coverages. The adsorbate's atoms vibrate harmonically on a rigid slab, with imaginary modes and those under 50 cm⁻¹ raised to that, which understates the entropy of what is loosely bound.", "°C": [200, 300, 400], "forward": {"rev-vdW-DF2_zero_point_change_to_the_top_eV": -0.04, "rev-vdW-DF2_prefactor_over_the_top_at_300_°C_per_s": "7.0e+12", "log10_rate_constant_per_s": {"rev-vdW-DF2": [-1.6, 0.9, 2.7], "r²SCAN+rVV10": [-3.6, -0.7, 1.3], "optB88-vdW": [-1.5, 1.0, 2.8], "RPBE": [0.1, 2.3, 3.9], "range": [3.7, 3.0, 2.6], "range_without_RPBE": [2.1, 1.7, 1.5]}}, "backward": {"rev-vdW-DF2_zero_point_change_to_the_top_eV": 0.0, "rev-vdW-DF2_prefactor_over_the_top_at_300_°C_per_s": "7.6e+11", "log10_rate_constant_per_s": {"rev-vdW-DF2": [-4.8, -1.9, 0.1], "r²SCAN+rVV10": [-6.6, -3.4, -1.1], "optB88-vdW": [-4.4, -1.6, 0.4], "RPBE": [-5.5, -2.5, -0.3], "range": [2.2, 1.8, 1.5], "range_without_RPBE": [2.2, 1.8, 1.5]}}}, "in_rev-vdW-DF2": {"apart": {"Ta((CH3)3CN)(N(CH3)2)2*": "Ta to 5 Si and 2 Ta; N to 1 Si and 1 Ta; N to 1 Si", "Ta(N(CH3)2)2*": "Ta to 5 Si and 2 Ta; N to 1 Si", "(CH3)3CN*": "N to 1 Si and 2 Ta"}, "along_the_path": {"before": {"eV_against_the_top_on_the_structures_mesh": -1.38, "parting_Ta1–N15_Å": 2.22, "bonded": "Ta to 5 Si and 2 Ta; N to 1 Si and 1 Ta; N to 1 Si"}, "top": {"eV_against_the_top_on_the_structures_mesh": 0.0, "parting_Ta1–N15_Å": 3.73, "bonded": "Ta to 5 Si and 2 Ta; N to 2 Si and 1 Ta; N to 1 Si"}, "after": {"eV_against_the_top_on_the_structures_mesh": -1.44, "parting_Ta1–N15_Å": 4.35, "bonded": "Ta to 5 Si and 2 Ta; N to 2 Si and 1 Ta; N to 1 Si"}}, "at_the_top": {"bonds_to_the_slab_Å": {"Ta1–Si(s)": [2.65, 2.66, 2.67, 2.69, 2.84], "Ta1–Ta(s)": [3.23, 3.45], "N15–Si(s)": [1.86, 2.33], "N15–Ta(s)": [2.32], "N29–Si(s)": [1.84]}, "own_bonds_Å": {"C2–C6": 1.53, "C6–C7": 1.53, "C6–C11": 1.54, "C6–N15": 1.51, "Ta1–N20": 2.01, "C16–N20": 1.46, "N20–C21": 1.45, "Ta1–N29": 2.4, "C25–N29": 1.48, "N29–C30": 1.48}, "bader_charge_e": -1.03, "bader_charges_e": {"Ta1": 1.32, "C2": -0.0, "C6": 0.33, "C7": 0.0, "C11": 0.01, "N15": -1.47, "C16": 0.33, "N20": -1.12, "C21": 0.34, "C25": 0.28, "N29": -1.38, "C30": 0.3}, "work_function_eV": {"clean": 4.95, "with_it": 4.0}, "d_band_centre_of_the_bonded_atoms_when_clean_eV": 0.62, "largest_move_of_a_slab_atom_Å": 0.26, "wavenumbers_cm-1": "51i 62 78 87 92 95 105 118 123 134 138 155 171 178 184 197 228 240 256 262 277 294 298 302 315 320 343 364 375 412 455 477 513 522 524 756 866 881 895 898 925 930 1002 1008 1014 1031 1053 1070 1097 1108 1125 1130 1141 1193 1196 1199 1227 1337 1338 1365 1377 1384 1401 1407 1408 1415 1417 1420 1421 1427 1429 1434 1438 1440 1443 1449 1454 1462 2866 2873 2901 2907 2908 2908 2917 2925 2931 2973 2974 2977 2981 2988 2990 2997 3003 3005 3008 3017 3038", "structure_Å": "Ta1 0.00 0.00 1.03; C2 0.13 3.64 2.90; H3 0.43 2.60 2.71; H4 0.07 3.81 3.98; H5 0.91 4.30 2.49; C6 -1.23 3.93 2.25; C7 -1.49 5.44 2.37; H8 -1.37 5.75 3.42; H9 -2.50 5.71 2.05; H10 -0.77 6.02 1.76; C11 -2.36 3.20 2.99; H12 -2.40 3.52 4.04; H13 -2.21 2.11 2.97; H14 -3.33 3.42 2.53; N15 -1.25 3.51 0.80; C16 -0.30 0.32 3.99; H17 -0.10 -0.49 4.72; H18 -0.27 1.27 4.54; H19 -1.33 0.18 3.61; N20 0.67 0.31 2.90; C21 2.02 0.48 3.41; H22 2.76 0.40 2.60; H23 2.25 -0.28 4.18; H24 2.14 1.48 3.89; C25 -1.63 -2.46 2.65; H26 -1.40 -2.15 3.68; H27 -2.50 -1.89 2.28; H28 -1.89 -3.53 2.66; N29 -0.46 -2.24 1.77; C30 0.72 -2.93 2.34; H31 0.50 -4.01 2.47; H32 1.58 -2.82 1.68; H33 0.96 -2.50 3.32; Si(s) -0.24 0.30 -1.60; Ta(s) 0.47 2.97 -0.66; Ta(s) -2.60 -0.68 -0.76; Si(s) 1.59 -1.28 -0.66; Si(s) 2.20 1.14 -0.02; Si(s) -0.90 -2.49 0.01; Si(s) -1.78 1.82 0.23; Si(s) -3.03 4.48 -0.34"}}, "notes": ["Whatever has over nine atoms other than H is in a wider cell than the rest. Each energy is taken against its own cell's clean slab."], "run_times": ["a search for a fragment's poses with the learned potential PET-MAD (149 atoms): 1,308 s on 16 vCPUs (AMD EPYC).", "a search for a step's saddles with the learned potential PET-MAD (149 atoms): 2,649 s on 16 vCPUs (AMD EPYC).", "rev-vdW-DF2 search for a saddle and its ends in our DFT code, with the learned potential PET-MAD choosing the steps, 2 runs (149 atoms): 2,511 to 3,807 s each on 16 vCPUs (AMD EPYC, Intel Xeon).", "rev-vdW-DF2 relaxation of a slab in our DFT code (116 atoms): 125 s on 16 vCPUs (AMD EPYC).", "rev-vdW-DF2 single point on a slab in our DFT code, with a search for lower electronic states, 3 runs (116 to 149 atoms): 76 to 375 s each on 16 vCPUs (AMD EPYC).", "r²SCAN+rVV10 single point on a slab in our DFT code, with a search for lower electronic states, 2 runs (116 to 149 atoms): 206 to 307 s each on 16 vCPUs (AMD EPYC).", "optB88-vdW single point on a slab in our DFT code, with a search for lower electronic states, 2 runs (116 to 149 atoms): 67 to 130 s each on 16 vCPUs (AMD EPYC).", "RPBE single point on a slab in our DFT code, with a search for lower electronic states, 2 runs (116 to 149 atoms): 66 to 88 s each on 16 vCPUs (AMD EPYC, Intel Xeon).", "searches for saddles and their ends with a learned potential, and not DFT (149 atoms): 12 s on one shared H100.", "rev-vdW-DF2 force constants of an adsorbate by finite differences in our DFT code, 6 runs (149 atoms): 1,185 to 3,081 s each on 16 vCPUs (AMD EPYC, Intel Xeon)."]}